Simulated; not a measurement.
{"formula": "Rh2CrGa", "space_group": "P4/mmm", "property": "magnetic ground state among collinear orders", "method": {"name": "r²SCAN", "program": "dft", "known_error": "On metals of V to Ni other than oxides and halides in our tests, it told rightly whether a magnet has a net moment or is an antiferromagnet in 82 of 96, made strong magnets' net moments 14% too large on average, and gave moments to 13 of 22 that have no magnetic order. Its competing phases and elements may have used any of our builds. Put on one zero, their energies agreed within 0.13 meV per atom in nine of ten, but about one magnetic run in fifty ended in another state."}, "notes": ["The moments are spins alone, and a site's is that within a sphere whose radius is about 0.4 of its atom's shortest bond.", "r²SCAN puts the magnetic metals Cr, Fe and Co too low in energy beside many of their compounds, so one that has been made can seem unstable, most of all where that element is among its competing phases.", "Plain r²SCAN's moments in the antiferromagnetic metals that we tested were about right where the measured ones are large, but 1 to 2 μB too high where those are about 2 μB or less. Plain r²SCAN also gives moments, small or large, to many metals that have no magnetic order."], "caution": "Some of these results are doubtful; see the notes after them.", "structure": {"cell": {"a": 4.219, "c": 3.071}, "sites": [["Rh", "2e", 0, 0.5, 0.5], ["Cr", "1a", 0, 0, 0], ["Ga", "1c", 0.5, 0.5, 0]], "relaxed_in": "r²SCAN", "starting_structure": "a calculated one from the Open Quantum Materials Database"}, "values": {"magnetic_order": "antiferromagnetic", "kind_of_order_is_decided_in_this_method": true, "net_moment_μB_per_formula_unit": 0.0, "site_moments_μB": {"Cr": [3.11, -3.11]}, "list_of_orders": [{"order": "the ground state's order (spins opposed in all of the Cr–Cr pairs at 3.09 Å and all at 4.21 Å)", "energy_meV_per_magnetic_atom": -80}, {"order": "parallel spins", "energy_meV_per_magnetic_atom": 0}, {"order": "spins opposed in half of the Cr–Cr pairs at 3.09 Å and all at 4.21 Å", "energy_meV_per_magnetic_atom": 23}, {"order": "spins opposed in half of the Cr–Cr pairs at 3.09 Å and half at 4.21 Å", "energy_meV_per_magnetic_atom": 36}]}, "ground_state": {"method": "r²SCAN", "program": "dft", "energy_above_hull_meV_per_atom": 9}, "notes_on_the_results": {"notes": ["By their coarse meshes of k-points, the list's energies can be several meV off.", "The crystal lies 9 meV per atom above another structure of this formula, one from the Materials Project in space group Fm-3m.", "Spins are opposed in all of the Cr–Cr pairs at 3.07 Å and in all at 4.22 Å. The spins form alternating (111) layers, 2.1 Å apart.", "This is the lowest state found from nine collinear starts. The list's distances and energies, per Cr, are from rougher runs with fewer k-points, on the structure relaxed from parallel spins. With the two compared states relaxed and with the full k-points, this state lies 83 meV per Cr below parallel spins. The list leaves out further states, from +54 up."]}}